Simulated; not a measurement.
{"formula": "Y6Co2Ir", "space_group": "C2/m", "property": "orbital make-up of the electronic states", "method": {"name": "r²SCAN, with Löwdin's projections of the states", "program": "our DFT code", "known_error": "In our tests on 61 crystals, our DFT code and VASP agreed within 0.05 eV on a centre and 1 point on a share nine times in ten, but another choice of orbitals often changes a share by 10 to 60% of itself, and typically moves a centre by 0.1 eV, or by 0.3 for an early metal's d and 0.7 for a metal's p."}, "notes": ["Our DFT code projects the states on free atoms' orbitals, made orthogonal by Löwdin's method, and our own script averages over energy, so counts and shares are approximate.", "A shell's centre is the mean energy of the middle 80% of its filled states, over all its element's atoms, and its marks are the means around their 10% and 90% points. Its count includes its share of the bonds, so a formally empty shell has one too.", "Energies are from the Fermi level, and states are counted down to −12 eV, or −17 for Y 4d. A shell may have gaps between its marks, so its centre is a mean and needn't be a level. Weight in a distant band can pull a mark far out, and the centre too.", "Densities of states are of both spins, and are converged to about 5%, except beside narrow peaks and in dips. Those at the Fermi level are averaged over about 0.1 eV, so beside a steep edge they take in its tail.", "The rest of the states lies in shells that aren't named, such as most elements' outer s, or in no orbital, as between the atoms. Most metals' empty p shells aren't projected on, so their neighbours' counts and shares take in part of that weight.", "The d shell of Y is wide enough to take in part of the neighbours' states, so its weight in the filled states and at the Fermi level can be too high.", "These states are calculated without spin–orbit coupling, which would split Ir 5d.", "The remaining notes are on the crystal's structure and ground state.", "r²SCAN puts the magnetic metals Cr, Fe and Co too low in energy beside many of their compounds, so one that has been made can seem unstable, most of all where that element is among its competing phases.", "r²SCAN can give a metal moments that are too large, or that the real one lacks, and can choose the wrong order."], "caution": "The crystal's structure or ground state is in some doubt; see the notes after the results.", "values": {"filled_shells": {"Y 4d": {"electrons_per_atom": 2.1, "centre_eV": -1.57, "lower_mark_eV": -3.2, "upper_mark_eV": -0.3}, "Co 3d": {"electrons_per_atom": 7.9, "centre_eV": -1.77, "lower_mark_eV": -3.0, "upper_mark_eV": -0.7}, "Ir 5d": {"electrons_per_atom": 8.1, "centre_eV": -2.43, "lower_mark_eV": -3.0, "upper_mark_eV": -1.5}}, "states_at_the_fermi_level_per_eV_per_atom": 0.62, "mean_states_per_eV_per_atom_in_ranges_from_the_fermi_level": {"−1.5 to 0 eV": 1.07, "−0.3 to 0 eV": 0.9, "0 to 0.3 eV": 0.61, "0 to 1.5 eV": 0.85}, "shares_at_the_fermi_level_percent": {"Y 4d": 63, "Co 3d": 17, "Ir 5d": 3, "the rest": 17}, "states_at_the_fermi_level_per_eV_per_atom_of_its_element": {"Y 4d": 0.59, "Co 3d": 0.47, "Ir 5d": 0.15}}, "structure": {"cell": {"a": 13.403, "b": 9.502, "c": 9.466, "beta": 134.79}, "sites": [["Y", "4i", 0.2364, 0, 0.4193], ["Y", "4i", 0.2424, 0, 0.0588], ["Y", "8j", 0.0009, 0.2431, 0.3257], ["Y", "8j", 0.1714, 0.3131, 0.1655], ["Co", "4i", 0.1088, 0, 0.5838], ["Co", "4i", 0.4951, 0, 0.8362], ["Ir", "2a", 0, 0, 0], ["Ir", "2d", 0, 0.5, 0.5]], "relaxed_in": "r²SCAN", "starting_structure": "a calculated one from the Alexandria database"}, "ground_state": {"method": "r²SCAN", "program": "our DFT code", "energy_above_hull_meV_per_atom": 66, "magnetic_order": "antiferromagnetic"}, "notes_on_the_results": {"notes": ["Within 1.5 eV of the Fermi level the density of states, per eV and atom and averaged over about 0.1 eV, is highest (1.61) at the upper end of that range. Within 1.5 eV of the Fermi level it is lowest (0.55) at +0.10 eV.", "The remaining notes are on the crystal's structure and ground state.", "The crystal's relaxation began in space group Immm with 18 atoms in the primitive cell, and didn't keep that symmetry.", "Against the structure on which the magnetic orders were first compared, the lowest one's relaxation strains the crystal by up to 1.2% and shifts atoms by up to 0.24 Å."]}, "run_times": {"this_property": ["Our DFT code, r²SCAN single point with density of states (36 atoms, 75 k-points, 405-point k-mesh for the density of states, spin-polarised): 8.3 min on 16 vCPUs (Intel Xeon)."]}}